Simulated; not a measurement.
{"film": "amorphous In–Zn oxide (In:Zn = 1:2)", "defect": "one H in an oxygen vacancy", "method": "Plane-wave PAW DFT in VASP 6.6.1, with the potentials In_d, Ga_d_GW, Zn, O and H, at 450 eV, in a periodic amorphous cell of about 72 metal atoms, made self-consistent at the one k-point (¼, ¼, ¼). Each run begins with a rough one in PBEsol, which in a charged cell gives a BRMIX warning, as it starts from neutral atoms. Every run is a single point at a structure that r²SCAN relaxed in our DFT code, in a cell that a learned potential had quenched. A defect's structure is a minimum from a search about one site. It needn't be the lowest there, nor its charge the stable one. The cell has one defect for about 100 O, and a uniform background cancels any charge. Its O are matched to the perfect film's by the least movement, which also names any vacant site, and a distance from the defect is from the nearest of that site and its H. r²SCAN and LAK are meta-GGAs, and HSE06 is a screened hybrid. A shift is a core electron's binding energy, as XPS sees it, less its element's mean in the perfect cell. An initial-state shift has no hole, and is that of the depth of r²SCAN's 1s level, for the metals too. A shift with the hole comes from the cost in total energy of taking an electron from one atom's O 1s, In 3d, Ga 2p or Zn 2p shell and out of the cell, while the valence electrons relax, without spin, and the atoms and the other core electrons are held. That cost less the 1s level's depth is set against its mean over eight O, or two atoms of that metal, drawn at random from the perfect cell, and the difference is added to the initial-state shift. A defect's cell is aligned with the perfect one on the levels of the half of the atoms that lie furthest from the defect. The atoms described are any hydroxyl's O, the nearest metal to any H on metal and, where electrons are trapped, the nearby metal or pair of metals whose spheres gain most s electrons in r²SCAN. Beside an H, those must also match the metals that hold the electrons in our DFT code. If that leaves no O or no metal, the most changed one is added, which is that within 4 Å whose 1s level the defect moves most, up or down. In, Ga and Zn count as bonded to O within 2.65, 2.35 and 2.5 Å, and to H within 2.45, 2.2 and 2.25, and H to O within 1.3.", "film's_making": "The film is modelled by 7 cubic, periodic and stoichiometric cells of 156 atoms, with no surface and no hydrogen of their own. A learned potential cooled each from a melt, at 10 K/ps from 1,900 to 700 K, at no pressure. 1 more of this film's cells was dropped for beginning to crystallise. r²SCAN relaxed the cells to zero pressure, though a cube keeps a shear stress of about 1 GPa, and aged them: it put a vacancy (neutral, and +2) or a proton at each O, or a hydride beside each metal atom, relaxed, undid that and relaxed again, and kept any form that was over 0.04 eV lower with no O–O or metal–metal bond. A wider search can still find lower ones. A sputtered or ALD film isn't made so, and its structure may differ.", "known_errors": "An initial-state shift can have the wrong sign beside a defect: in our first 450 or so defects, r²SCAN's hole added 0.4 to 1.0 eV at a hydroxyl, and took 0.3 to 1.0 eV from a metal with trapped electrons, 0.2 ± 0.1 from a hydride's metal and 0.1 ± 0.2 from an O beside a vacancy. Beside a charged defect that was alone, with no free carriers, the shifts would be roughly 0.2 eV higher for each positive charge and lower for each negative one, which can be 100% of them, and that isn't added. The few drawn atoms leave the zero of the shifts with a hole unsure by about 0.04 eV, or 8% of a shift of 0.5 eV. In five defects' cells, a cutoff of 600 eV or four k-points moved r²SCAN's shifts by at most 0.01 eV, or 2% of their mean size. Between gases, such shifts were within about 5% of those of PySCF with all electrons, though each metal had only two or three gases. No larger cell was tried, and no second code has repeated a film.", "lab_check": "Against hydroxyls' measured O 1s shifts in eight crystalline hydroxides and oxyhydroxides, r²SCAN's were 14% (0.16 eV) off on average, mostly too small, which passes our bar of 25%. LAK's and HSE06's were 12% off. In amorphous InGaZnO₄, ZnGa₂O₄ and ZnAl₂O₄, seven separations of O 1s from a metal's line, less the same in that metal's own oxide, were 92% (0.23 eV) off in r²SCAN, which misses that bar, though the sources themselves scatter by 0.1 to 0.3 eV. The shifts of metal–metal bonds in GaSe and InSe had the right sign and were 33% too small, but are too few for a test. No shift at a vacancy or a hydride was checked.", "series": "XPS shifts: single H atoms in oxygen vacancies in amorphous In–Zn oxide (In:Zn = 1:2)", "cell": {"name": "cell 2, site 94", "atoms_with_no_defect": "In24 Zn48 O84", "side_Å": 12.53, "film's_density_g/cm³": 6.17}, "charge": "+1", "hydrogen_is": "H on metal", "metals_about_the_vacant_site_in_the_perfect_film": "InZn3", "atoms_within_4_Å_of_the_defect_or_described_below,_by_their_numbers_in_this_cell,_xyz_in_Å": "the vacant site: -0.12 0.43 0.46; H 155: 0.00 0.00 0.00; Zn 34: 0.06 1.33 -0.90; Zn 28: 1.25 -1.08 -0.60; In 23: -2.15 -0.21 1.37; O 73: 0.06 3.03 0.16; O 98: -2.19 1.81 1.48; O 111: 1.98 -1.51 1.19; O 108: -1.86 -2.03 0.29; O 107: -0.69 -1.11 2.70; Zn 26: -0.70 2.82 2.05; O 130: 0.36 -2.30 -1.89; O 86: 2.69 0.03 -1.43; O 115: -1.69 1.72 -1.87; O 145: 0.76 1.50 -2.70; Zn 29: -1.37 -1.73 -2.54; Zn 67: 3.26 -0.05 1.50; O 84: 0.75 2.61 3.26; O 135: -3.89 -0.14 0.00; Zn 30: -3.41 1.12 -1.42; In 11: 1.28 -1.65 3.41; In 22: -1.21 -3.24 1.86; Zn 66: 3.49 1.75 -0.65; In 1: -1.46 3.74 -1.31; O 88: 3.48 1.91 1.35", "about_this_form": ["The film doesn't go back once this defect is undone, so its changes include a lasting rearrangement."], "atoms": [{"line": "O 1s of atom 98", "is": "the most changed O within 4 Å", "neighbours_(and_how_many_O_each_metal_has)": "Zn at 1.89 Å (4 O), Zn at 1.89 Å (4 O), In at 2.03 Å (5 O)", "from_the_defect_Å": 2.69, "in_the_perfect_film": "Zn at 1.96 Å (4 O), Zn at 2.00 Å (4 O), Zn at 2.04 Å (4 O), In at 2.30 Å (6 O)", "moved_from_there_Å": 0.42, "initial-state_shift_in_r²SCAN_eV": -0.26, "of_which_the_change_from_the_perfect_film_eV": -0.26, "shift_with_the_hole_eV": {"r²SCAN": -0.16, "LAK": -0.16, "HSE06": -0.2}}, {"line": "Zn 2p of atom 34", "is": "the nearest metal to an H on metal", "neighbours": "O at 1.94, 2.00 and 2.03 Å; H at 1.61 Å; nearest metal Zn at 2.71 Å", "from_the_defect_Å": 1.61, "in_the_perfect_film": "O at 1.88, 1.89, 2.06 and 2.07 Å; nearest metal Zn at 2.71 Å", "moved_from_there_Å": 0.27, "initial-state_shift_in_r²SCAN_eV": 0.56, "of_which_the_change_from_the_perfect_film_eV": 0.44, "shift_with_the_hole_eV": {"r²SCAN": 0.22, "LAK": 0.15, "HSE06": 0.17}}], "other_atoms_within_4_Å": {"columns": "the atom (and its neighbours), its distance from the defect in Å, its initial-state shift in r²SCAN, and the change in that from the perfect film, in eV", "rows": ["Zn 28 (3 O and 1 H, was 4 O) 1.76 0.50 0.45", "In 23 (5 O, was 6 O) 2.32 0.07 -0.02", "O 73 (InZn3) 2.62 -0.10 -0.17", "O 111 (InZn3) 2.76 0.08 0.03", "O 108 (In3, was In3Zn) 2.77 -0.03 -0.14", "O 107 (In4) 2.78 -0.01 -0.16", "Zn 26 (4 O) 2.94 -0.21 -0.12", "O 130 (Zn4) 3.00 0.42 -0.01", "O 86 (Zn4) 3.04 -0.04 0.12", "O 115 (InZn3) 3.05 -0.08 -0.10", "O 145 (InZn3) 3.18 -0.56 -0.18", "Zn 29 (3 O) 3.36 0.73 -0.04", "Zn 67 (4 O) 3.57 -0.13 0.02", "O 84 (In2Zn2) 3.66 -0.44 -0.16", "O 135 (In3Zn, was In2Zn2) 3.84 -0.18 -0.14", "Zn 30 (4 O) 3.85 -0.41 -0.20", "In 11 (6 O) 3.87 -0.09 -0.09", "In 22 (5 O) 3.93 -0.36 -0.20", "Zn 66 (4 O, was 5 O) 3.96 0.01 0.23", "In 1 (5 O) 3.98 -0.24 -0.43", "O 88 (In2Zn2) 3.99 -0.06 0.23"]}, "initial-state_shifts_in_r²SCAN_of_the_cell's_83_O": {"mean_change_from_the_perfect_film_of_the_12_within_4_Å_eV": -0.08, "greatest_eV": {"here": 0.8, "at_the_same_sites_in_the_perfect_film": 0.76}, "number_over_+0.8_eV": {"here": 0, "at_the_same_sites_in_the_perfect_film": 0}}, "rough_addition_to_the_shifts_beside_the_defect_if_it_were_alone,_with_no_background_or_free_carriers,_as_a_point_charge_in_the_film's_calculated_static_permittivity_eV": 0.19, "mean_seconds_for_one_hole_on_16_vCPUs,_with_the_last_two_starting_from_r²SCAN's_orbitals": {"the start in PBEsol": 156, "r²SCAN": 251, "LAK": 380, "HSE06": 1520}, "run_times": ["r²SCAN ground state, with core levels and field gradients, in VASP, 2 runs (156 atoms): 478 to 508 s each on 16 vCPUs (AMD EPYC, Intel Xeon).", "single points with a core hole in r²SCAN, then LAK, then HSE06, in VASP, 2 runs (156 atoms): 1,875 to 2,743 s each on 16 vCPUs (AMD EPYC, Intel Xeon).", "LAK ground state, with core levels and field gradients, in VASP (156 atoms): 505 s on 16 vCPUs (Intel Xeon).", "HSE06 ground state, with core levels and field gradients, in VASP (156 atoms): 2,781 s on 16 vCPUs (AMD EPYC)."]}